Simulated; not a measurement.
{"material": "amorphous SiO₂/largely crystalline HfO₂ with an oxide layer of 75% Al and 25% Ca", "family": "dipole layers between amorphous silica and largely crystalline hafnia", "design": {"dopant": "Ca", "codopant": "Al", "share": 75}, "added_cations_1e14_per_cm2": {"Al": 5.44, "Ca": 1.81}, "method": "Learned potentials made this structure. NEP89 quenched the two films, and PET-MAD relaxed them, and then, with every mass set to 25 u, melted the middle of the stack at 5000 K, held it at 3200 K for 4.5 ps, cooled it to 1400 K in 9 ps and then to 100 K, and relaxed it. r²SCAN at 500 eV (PAW, Γ point, dipole correction) then relaxed it for up to 12 steps, towards 0.12 eV/Å. Atoms tagged 0 stayed where the potentials put them, and those tagged 2 moved as one body. The undoped stacks' and crystalline oxides' values were calculated beforehand in the DFT code, with the same PAW files. A threshold shift is the vacuum step of a blank, which is the same stack with a layer of HfO₂, less this stack's.", "check_against_measurements": "This method missed its check: for six elements, differences between mean shifts were 0.32 V off, where 0.25 was allowed and predicting no change gives 0.44. That supports a large change's direction, and not its size. The other quantities are unchecked. Measured with Al alone, in other stacks: +40 mV for each 10¹⁴/cm² (Suarez-Segovia et al., IEEE Electron Device Letters), and +0.12 V for 0.56 nm of its oxide (Zheng et al., IEEE Transactions on Electron Devices, 2022). No measured shift was compared for Ca.", "limits": "There is no silicon channel, gate metal or fixed charge, and the layer was put at the interface by hand. The potentials have no explicit long-range electrostatics. PET-MAD's energies favour large dipoles more than r²SCAN's do, so it probably exaggerates differences between layers. The slab's free faces can set its gap. The melt's height is fixed by an assumed volume for each oxide, which the added thickness mostly repeats.", "note": "This is one small glass. Its step scatters from glass to glass by 0.6 to 1.2 V, depending on the layer, so only the mean of many is a prediction. A state's shares are as the DFT code divides it among the atoms, and another division would give other shares.", "zero_of_the_shifts": "The blank only adds HfO₂ to HfO₂, which should shift nothing, yet its vacuum step lies 0.26 ± 0.05 V from that of the stack with no layer, for an unknown cause. So the zero of these shifts is unsure by about that much, and those from the blank were mostly more negative than the measured ones. This layer's mean shift is negative from the blank and positive from the stack with no layer, so the calculation doesn't show which way it moves a threshold.", "threshold_shift_of_all_cells_V": {"mean": -0.211, "standard_error": 0.076, "cells": 126, "mean_from_the_stack_with_no_layer": 0.06}, "r2SCAN": {"vacuum_step_hafnia_less_silica_eV": -1.456, "slab_gap_eV": 3.948, "highest_filled_state_shares": {"O": 0.94, "Si": 0.04, "Hf": 0.0, "Al": 0.0, "Ca": 0.02}, "lowest_empty_state_shares": {"O": 0.43, "Si": 0.01, "Hf": 0.55, "Al": 0.01, "Ca": 0.0}, "threshold_shift_V": 0.09, "largest_force_left_eV_per_angstrom": 0.068, "dopants": {"Al": {"effective_coordination_number": 4.09, "oxygen_bond_angstrom": 1.785, "share_of_its_oxygens_on_Si": 0.5, "share_of_its_oxygens_on_Hf": 0.45}, "Ca": {"effective_coordination_number": 4.3, "oxygen_bond_angstrom": 2.365, "share_of_its_oxygens_on_Si": 0.78, "share_of_its_oxygens_on_Hf": 0.33}}, "Si_O_Si_bridges": 41, "oxygens_on_one_Si": 14, "O_O_bonds": 0}, "structure_from_the_learned_potentials": {"cell_angstrom": [10.5, 10.5, 29.0], "elements": "O O O O O Si Si O Si Si Si Si O O O O O O Si O O O Si O Si Si O Si Si O O O O O O Si O O O O Si O O O O Si Si Si O O O Si Si Si O O O O O O O Si O O O Si O O Si Si O O Hf O O O Hf Hf O O O O Hf O O Hf O O Hf O Hf O O O Hf O O O O O Hf Hf O O O O O O O Hf O O O O O O O Hf Hf Hf Hf O O O O O Hf O O Hf Hf O O Hf Hf O O Hf Hf O Hf Hf O O O O O O Al Al Ca O O Al Al O Ca Al O O O O Al", "tags": "0001110111010010110000111011001110100011000101001010110000100111100011111221121121211121112222111222211222222112111211222111222222121121121112211111111111111111111", "positions_angstrom": [[0.65, 7.372, 8.856], [7.923, 1.244, 9.085], [8.606, 9.774, 6.072], [1.297, 10.456, 14.267], [3.082, 10.354, 10.986], [8.157, 6.396, 10.104], [7.054, 9.508, 6.514], [6.919, 5.845, 11.014], [8.267, 2.805, 9.435], [6.078, 4.426, 11.082], [3.577, 5.791, 7.446], [10.161, 7.872, 15.6], [9.646, 9.429, 8.379], [1.666, 3.479, 5.52], [8.903, 7.843, 10.391], [0.365, 2.667, 7.618], [9.991, 4.215, 12.499], [10.132, 1.848, 14.009], [6.63, 6.561, 7.25], [2.725, 1.775, 7.141], [2.504, 6.864, 6.847], [7.392, 6.573, 8.694], [1.048, 1.316, 13.359], [0.841, 0.946, 11.775], [6.237, 3.752, 14.186], [6.426, 0.661, 8.822], [5.5, 0.358, 10.073], [10.377, 4.273, 10.942], [10.016, 9.482, 6.811], [9.395, 3.806, 5.747], [9.712, 2.946, 10.188], [9.462, 5.431, 10.211], [3.043, 8.2, 13.282], [0.58, 0.2, 6.628], [5.139, 2.533, 14.479], [1.262, 1.297, 7.631], [8.175, 3.65, 8.06], [7.003, 2.709, 5.82], [7.007, 3.333, 10.33], [3.394, 6.393, 11.467], [0.353, 3.848, 6.471], [1.536, 0.612, 9.059], [5.041, 6.431, 7.538], [2.303, 2.296, 13.444], [3.737, 4.37, 6.701], [4.181, 7.522, 12.434], [5.783, 1.675, 6.13], [3.136, 2.977, 6.136], [5.167, 0.503, 12.559], [4.432, 2.27, 5.403], [9.439, 8.68, 14.44], [7.929, 3.869, 6.473], [3.064, 5.158, 10.469], [1.559, 0.098, 10.593], [6.676, 9.743, 8.087], [6.801, 7.912, 6.345], [5.627, 1.62, 7.764], [6.175, 0.134, 5.688], [6.045, 4.06, 12.635], [0.434, 5.36, 7.088], [0.163, 8.031, 6.394], [10.17, 8.458, 9.566], [0.64, 9.204, 10.666], [4.278, 10.288, 15.125], [4.928, 8.58, 11.409], [0.928, 6.899, 7.301], [2.892, 5.455, 8.878], [7.207, 5.324, 6.363], [4.681, 10.18, 11.29], [6.24, 6.496, 14.712], [4.519, 4.335, 10.556], [5.43, 6.945, 13.372], [2.436, 10.407, 15.954], [1.5, 0.11, 21.584], [10.244, 8.215, 23.594], [6.907, 6.487, 19.845], [6.718, 7.914, 18.415], [3.247, 1.526, 22.068], [3.036, 8.675, 16.642], [10.243, 0.762, 19.85], [6.748, 0.156, 23.539], [6.741, 10.482, 15.097], [10.245, 6.775, 22.071], [1.115, 8.598, 19.064], [3.201, 3.952, 19.637], [8.588, 4.98, 19.524], [4.996, 7.889, 21.781], [1.522, 6.377, 17.765], [1.602, 10.44, 19.529], [4.974, 3.858, 17.827], [4.996, 9.363, 23.169], [8.507, 5.361, 21.585], [3.246, 0.157, 23.541], [8.493, 7.887, 21.783], [3.255, 2.534, 18.063], [3.26, 1.311, 19.899], [6.751, 3.937, 19.741], [6.742, 8.215, 23.597], [4.996, 2.641, 21.778], [6.748, 5.406, 23.54], [4.997, 4.112, 23.168], [1.439, 4.979, 19.394], [6.662, 9.265, 19.866], [10.249, 5.406, 23.545], [3.247, 5.408, 23.542], [3.247, 8.217, 23.595], [8.508, 0.109, 21.585], [1.499, 5.36, 21.586], [10.249, 0.155, 23.542], [1.334, 5.193, 16.017], [1.674, 3.86, 17.602], [8.497, 2.638, 21.782], [3.119, 6.412, 19.976], [5.589, 9.428, 17.667], [5.661, 4.979, 15.083], [1.496, 7.888, 21.784], [8.668, 8.744, 18.43], [3.033, 7.736, 18.354], [3.245, 6.777, 22.07], [6.744, 6.776, 22.071], [1.497, 9.362, 23.17], [3.471, 9.282, 19.552], [4.913, 6.791, 18.226], [1.921, 0.75, 17.757], [5.001, 0.114, 21.584], [10.248, 2.965, 23.592], [8.497, 9.361, 23.17], [6.745, 2.967, 23.594], [1.499, 2.638, 21.781], [1.499, 4.111, 23.17], [8.403, 0.078, 19.375], [3.249, 2.966, 23.594], [6.774, 1.338, 19.91], [4.928, 5.138, 19.438], [6.746, 1.528, 22.069], [10.024, 6.531, 19.593], [8.001, 4.513, 17.53], [8.5, 4.112, 23.169], [5.054, 0.018, 19.435], [8.128, 1.232, 17.732], [6.679, 2.667, 18.199], [10.248, 1.525, 22.068], [4.998, 5.362, 21.583], [9.442, 6.797, 16.743], [10.029, 4.4, 15.394], [3.06, 1.957, 16.053], [7.82, 6.096, 14.717], [2.792, 4.577, 14.979], [9.449, 3.473, 13.959], [8.625, 5.301, 16.065], [8.947, 0.199, 15.491], [0.173, 8.959, 16.697], [7.748, 3.264, 14.502], [10.258, 7.806, 18.231], [5.433, 0.76, 14.204], [10.229, 3.94, 19.664], [0.935, 8.33, 13.064], [5.574, 9.36, 15.911], [5.056, 1.422, 17.977], [0.83, 6.922, 14.976], [1.536, 4.511, 10.798], [6.105, 7.67, 15.853], [3.323, 2.962, 14.671]]}, "structure_after_r2SCAN": {"cell_angstrom": [10.5, 10.5, 29.0], "elements": "O O O O O Si Si O Si Si Si Si O O O O O O Si O O O Si O Si Si O Si Si O O O O O O Si O O O O Si O O O O Si Si Si O O O Si Si Si O O O O O O O Si O O O Si O O Si Si O O Hf O O O Hf Hf O O O O Hf O O Hf O O Hf O Hf O O O Hf O O O O O Hf Hf O O O O O O O Hf O O O O O O O Hf Hf Hf Hf O O O O O Hf O O Hf Hf O O Hf Hf O O Hf Hf O Hf Hf O O O O O O Al Al Ca O O Al Al O Ca Al O O O O Al", "tags": "0001110111010010110000111011001110100011000101001010110000100111100011111221121121211121112222111222211222222112111211222111222222121121121112211111111111111111111", "positions_angstrom": [[0.65, 7.372, 8.856], [7.923, 1.244, 9.085], [8.606, 9.774, 6.072], [1.124, 10.482, 14.192], [3.036, 10.462, 11.023], [8.14, 6.402, 10.109], [7.054, 9.508, 6.514], [6.902, 5.85, 11.021], [8.238, 2.811, 9.434], [6.039, 4.442, 11.065], [3.577, 5.791, 7.446], [9.91, 7.91, 15.512], [9.646, 9.429, 8.379], [1.666, 3.479, 5.52], [8.906, 7.842, 10.397], [0.365, 2.667, 7.618], [9.909, 4.221, 12.486], [9.968, 1.869, 13.952], [6.63, 6.561, 7.25], [2.725, 1.775, 7.141], [2.504, 6.864, 6.847], [7.392, 6.573, 8.694], [0.889, 1.352, 13.301], [0.713, 0.971, 11.719], [6.07, 3.755, 14.159], [6.426, 0.661, 8.822], [5.483, 0.362, 10.064], [10.336, 4.268, 10.937], [10.016, 9.482, 6.811], [9.395, 3.806, 5.747], [9.679, 2.945, 10.186], [9.439, 5.432, 10.199], [2.896, 8.265, 13.217], [0.58, 0.2, 6.628], [4.95, 2.558, 14.464], [1.262, 1.297, 7.631], [8.175, 3.65, 8.06], [7.003, 2.709, 5.82], [6.971, 3.344, 10.318], [3.276, 6.416, 11.442], [0.353, 3.848, 6.471], [1.536, 0.612, 9.059], [5.041, 6.431, 7.538], [2.144, 2.332, 13.389], [3.737, 4.37, 6.701], [4.03, 7.565, 12.385], [5.783, 1.675, 6.13], [3.136, 2.977, 6.136], [5.136, 0.515, 12.549], [4.432, 2.27, 5.403], [9.227, 8.71, 14.323], [7.929, 3.869, 6.473], [3.011, 5.16, 10.462], [1.516, 0.126, 10.594], [6.676, 9.743, 8.087], [6.801, 7.912, 6.345], [5.627, 1.62, 7.764], [6.175, 0.134, 5.688], [5.945, 4.056, 12.608], [0.434, 5.36, 7.088], [0.163, 8.031, 6.394], [10.168, 8.456, 9.562], [0.642, 9.206, 10.652], [4.06, 10.338, 15.091], [4.81, 8.605, 11.368], [0.928, 6.899, 7.301], [2.892, 5.455, 8.878], [7.207, 5.324, 6.363], [4.63, 10.216, 11.276], [6.038, 6.51, 14.664], [4.483, 4.372, 10.545], [5.252, 6.952, 13.32], [2.208, 10.445, 15.903], [1.161, 0.092, 21.518], [9.906, 8.197, 23.528], [6.57, 6.471, 19.789], [6.405, 7.911, 18.383], [2.909, 1.508, 22.002], [2.766, 8.703, 16.581], [9.905, 0.76, 19.786], [6.41, 0.138, 23.473], [6.526, 10.471, 15.113], [9.907, 6.757, 22.005], [0.79, 8.613, 18.989], [2.878, 3.959, 19.579], [8.282, 4.964, 19.462], [4.657, 7.871, 21.714], [1.241, 6.404, 17.689], [1.269, 10.455, 19.454], [4.654, 3.875, 17.767], [4.658, 9.344, 23.103], [8.169, 5.343, 21.519], [2.908, 0.139, 23.474], [8.155, 7.869, 21.717], [2.932, 2.55, 18.017], [2.919, 1.316, 19.84], [6.44, 3.928, 19.666], [6.404, 8.197, 23.531], [4.658, 2.623, 21.711], [6.409, 5.388, 23.474], [4.658, 4.094, 23.102], [1.12, 4.997, 19.32], [6.331, 9.252, 19.824], [9.911, 5.388, 23.478], [2.908, 5.389, 23.476], [2.909, 8.199, 23.529], [8.169, 0.091, 21.519], [1.16, 5.341, 21.519], [9.91, 0.137, 23.476], [1.106, 5.23, 15.951], [1.364, 3.888, 17.534], [8.158, 2.62, 21.716], [2.788, 6.419, 19.908], [5.282, 9.432, 17.625], [5.471, 4.988, 15.035], [1.157, 7.87, 21.718], [8.349, 8.75, 18.369], [2.721, 7.761, 18.293], [2.906, 6.759, 22.004], [6.406, 6.758, 22.005], [1.158, 9.344, 23.104], [3.133, 9.298, 19.5], [4.593, 6.805, 18.176], [1.611, 0.776, 17.684], [4.663, 0.096, 21.518], [9.91, 2.947, 23.526], [8.158, 9.343, 23.104], [6.406, 2.948, 23.527], [1.161, 2.62, 21.714], [1.16, 4.093, 23.103], [8.072, 0.08, 19.308], [2.91, 2.948, 23.528], [6.44, 1.328, 19.845], [4.612, 5.146, 19.371], [6.407, 1.51, 22.003], [9.701, 6.526, 19.484], [7.732, 4.564, 17.464], [8.162, 4.093, 23.103], [4.724, 0.011, 19.377], [7.809, 1.244, 17.679], [6.345, 2.653, 18.139], [9.91, 1.507, 22.002], [4.659, 5.344, 21.517], [9.188, 6.843, 16.651], [9.807, 4.436, 15.347], [2.811, 2.001, 16.0], [7.613, 6.115, 14.646], [2.581, 4.62, 14.939], [9.275, 3.486, 13.921], [8.394, 5.33, 16.01], [8.73, 0.208, 15.407], [-0.136, 9.018, 16.617], [7.575, 3.247, 14.481], [9.938, 7.834, 18.143], [5.259, 0.783, 14.203], [9.926, 3.94, 19.618], [0.778, 8.37, 13.023], [5.325, 9.361, 15.874], [4.725, 1.425, 17.928], [0.605, 6.97, 14.918], [1.489, 4.499, 10.785], [5.868, 7.669, 15.816], [3.13, 3.012, 14.638]]}, "run_times": ["melt and quench of 2 cells with the learned potential PET-MAD, 64 runs (163 atoms): 1,989 to 5,285 s each on 4 vCPUs (AMD EPYC, Intel Xeon).", "r²SCAN relaxation, 127 runs (163 atoms): 100 to 832 s each on 16 vCPUs (AMD EPYC, Intel Xeon).", "HSE06 single point, 4 runs (163 atoms): 403 to 799 s each on 16 vCPUs (AMD EPYC, Intel Xeon)."]}